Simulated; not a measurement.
{"formula": "CsCuVCl6", "space_group": "C2", "property": "relaxed structure and formation energy", "method": {"name": "r²SCAN+U+rVV10 (U = 1 eV on V)", "program": "dft", "known_error": "On oxides and halides with a U in our tests, it missed measured formation enthalpies by 0.03 eV per atom and volumes by 2% on average. Its competing phases and elements may have used any of our builds. Put on one zero, their energies agreed within 0.13 meV per atom in nine of ten, but about one magnetic run in fifty ended in another state."}, "notes": ["A learned potential took the relaxation's first steps, and DFT finished it. No distortion of lower symmetry was looked for, except any that an order of spins or orbitals brings, so the crystal may be unstable against one.", "The hull is built from a list of measured and predicted phases of these elements, in the same method. Most of those were relaxed by a learned potential and then loosely by DFT, which in a few left the potential's cell as it was.", "The energies of the metals with a U, and of O₂, F₂ and Cl₂, each have a shift that is fitted to measured formation enthalpies.", "A label such as Cl1 counts that element's sites, in the structure's order.", "The formation energy is relative to bcc Cs, fcc Cu, V's fitted energy and Cl₂'s fitted energy.", "Our list of phases has no other structure of this formula, so none was compared.", "r²SCAN binds monovalent Cu in halides too weakly against divalent Cu and the metal, by 0.3 to 0.5 eV for each Cu atom in our tests against measurement. So it makes the real CuCl, CuBr and CuI unstable, and halides with less Cu too stable.", "r²SCAN+U+rVV10 can choose the wrong magnetic order, or give one to a crystal that really has none.", "With a U, an order of the d orbitals can distort a crystal far more than it really does."], "caution": "Some of these results are doubtful; see the notes after them.", "values": {"formation_energy_eV_per_atom": -1.418, "energy_above_hull_meV_per_atom": 50, "band_gap_eV": 0.94, "gap_is_direct": false, "least_direct_gap_eV": 0.96, "density_g_per_cm3": 2.92, "volume_Å3_per_atom": 29.12, "magnetic_order": "ferrimagnetic", "kind_of_order_is_decided_in_this_method": false, "net_moment_μB_per_formula_unit": 1.0, "dimensions_of_bonding": 3, "is_polar": true, "nearest_neighbours_Å": {"Cu–Cl": 2.29, "V–Cl": 2.3, "Cs–Cl": 3.38}, "neighbours": {"Cs": "8 Cl (4 at 3.38, 2 at 3.51 and 2 at 4.17 Å) [4 more Cl at 4.92 to 4.98 Å]", "Cu": "6 Cl (4 at 2.29 and 2 at 2.82 Å) [CuCl₆ octahedron, uneven bonds, angles 80 to 97°]", "V": "6 Cl (2 at 2.30, 2 at 2.43 and 2 at 2.45 Å) [VCl₆ octahedron, angles 78 to 105°]", "Cl1": "1 Cu at 2.29 Å, 1 V at 2.45 Å (Cu–Cl–V 98°) and 1 Cs at 3.38 Å", "Cl2": "1 V at 2.30 Å, 1 Cu at 2.82 Å (V–Cl–Cu 90°) and 2 Cs at 3.51 and 4.17 Å", "Cl3": "1 Cu at 2.29 Å, 1 V at 2.43 Å (Cu–Cl–V 101°) and 1 Cs at 3.38 Å"}, "shortest_distances_of_other_pairs_Å": {"Cu–V": 3.59}, "lowest_mixture_of_other_formulas": [{"formula": "Cs3V2Cl9", "space_group": "P6_3/mmc", "share_of_atoms": 0.518, "formation_energy_eV_per_atom": -1.935, "structure_is_from": "the Materials Project"}, {"formula": "CuCl2", "space_group": "C2/m", "share_of_atoms": 0.333, "formation_energy_eV_per_atom": -0.73, "structure_is_from": "the Materials Project"}, {"formula": "VCl3", "space_group": "P-1", "share_of_atoms": 0.148, "formation_energy_eV_per_atom": -1.498, "structure_is_from": "the Materials Project"}], "energy_above_that_mixture_meV_per_atom": 50}, "structure": {"cell": {"a": 6.557, "b": 10.383, "c": 7.722, "beta": 94.58}, "sites": [["Cs", "2a", 0, 0, 0], ["Cu", "2b", 0, 0.7063, 0.5], ["V", "2b", 0, 0.3609, 0.5], ["Cl", "4c", 0.1254, 0.5434, 0.6781], ["Cl", "4c", 0.1633, 0.2264, 0.7035], ["Cl", "4c", 0.1913, 0.8582, 0.6545]], "relaxed_in": "r²SCAN+U+rVV10 (U = 1 eV on V)", "before_relaxation": {"source": "a calculated one from the Alexandria database", "space_group": "P312", "cell": {"a": 6.362, "c": 7.813}, "sites": [["Cs", "1a", 0, 0, 0], ["Cu", "1d", "1/3", "2/3", 0.5], ["V", "1f", "2/3", "1/3", 0.5], ["Cl", "6l", 0.3781, 0.0151, 0.6723]]}}, "notes_on_the_results": {"notes": ["The lowest orders that were compared lie within 1 meV per magnetic atom of each other, so in this method the crystal would order only below about 10 K, if at all, unless other pairs of spins couple more strongly.", "The crystal's relaxation began in space group P312 with 9 atoms in the primitive cell, and didn't keep that symmetry.", "Through its 6 Cl, Cu shares edges with 3 V. Through its 6 Cl, V shares edges with 3 Cu. That count leaves out Cs.", "The magnetic order is undecided, since the lowest states are too close to rank with confidence.", "Occupations of the d shells' natural orbitals, out of 1 for each spin, with U = 1 eV on V: V, majority 0.98 × 2, 0.33, 0.24, 0.17 and minority 0.24, 0.21, 0.11, 0.07, 0.06.", "The electrons with a U may settle in several states, and this is the lowest that a search found in this cell. The orbitals with a U have less symmetry than the starting structure, and the atoms were free to follow.", "The band gap is indirect, from a point near k = (0, 0.31, 0.5) to the zone-boundary point k = (0, 1, 0.5). Both edges of the gap belong to the majority spin. The least direct gap within one spin lies at a point near k = (0, 0.62, 0.49). Here k is in the reciprocal axes of the conventional cell.", "The crystal has moments on Cu, which has no U, and in our tests on such compounds the gap in r²SCAN+U+rVV10 was typically a third of HSE06's."]}, "run_times": {"relaxation_and_ground_state": ["The learned potential PET-OMat, first guess at the structure, which DFT may not use (9 atoms): 6 s on 4 vCPUs (AMD EPYC).", "r²SCAN+U+rVV10 single point (9 atoms, 48 k-points, spin-polarised): 65 s on 4 vCPUs (Intel Xeon).", "r²SCAN+U+rVV10 search for the lowest filling of the orbitals, 3 runs (9 atoms, 12 k-points, spin-polarised, light settings): 43 s to 3.3 min each on 4 vCPUs (Intel Xeon), summing to 5.5 min.", "r²SCAN+U+rVV10 single point, 8 runs (9 atoms): from 21 s (3×3×3 k-mesh, spin-polarised, light settings) to 62 s (48 k-points, spin-polarised) on 4 vCPUs (Intel Xeon), summing to 4.1 min.", "r²SCAN+U+rVV10 single point, 15 runs (spin-polarised): from 7 s (9 atoms, 48 k-points) to 48 s (36 atoms, 25 k-points, light settings) on 16 vCPUs (Intel Xeon), summing to 5.9 min.", "r²SCAN+U+rVV10 relaxation, 6 runs (spin-polarised): from 21 s (9 atoms, 80 k-points, 2 steps) to 3.1 min (9 atoms, 80 k-points, 18 steps) on 16 vCPUs (Intel Xeon), summing to 6.6 min.", "r²SCAN+U+rVV10 single point with band energies, 3 runs (9 atoms, 144 k-points, spin-polarised): from 33 s (bands at 53 k-points) to 59 s (bands at 277 k-points) on 16 vCPUs (Intel Xeon), summing to 2.1 min.", "Together these used 4.6 vCPU-hours."]}}